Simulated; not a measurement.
{"step": "RuCl2(CO)3* → RuCl2(CO)2* + CO*", "covered_by": "H*, 10 in the cell, or 10.3 a nm²", "face": "CsCl-type RuSi(110)", "about": "Part of a network of reactions for the thermal atomic layer deposition of RuSi on itself. The slab was cut from the crystal at rev-vdW-DF2's lattice (a = 2.931 Å), and is 6.3 Å thick, with its lowest 50% of atoms held and Ru and Si outermost. In rev-vdW-DF2 it had the lowest surface energy of 8 endings of 5 low-index faces that aren't polar, each in its smallest cell, at chemical potentials midway between those of the film's equilibria with its two neighbouring solids. In rev-vdW-DF2's tests of this slab with Cl, CO and an adatom, a finer k-mesh than the energies' moved an energy of adsorption by up to 0.03 eV (1.5%), a wider cell (where the site was the same) by 0.02 eV (1.1%), and more held layers by 0.04 eV (2.2%), where the percentages are of those energies' mean size. The film is taken to be this form of the crystal, though it may grow in another, or be amorphous.", "method": "Plane-wave PAW DFT in our DFT code. rev-vdW-DF2 made the structures and vibrations, from starts that learned potentials proposed, and r²SCAN+rVV10, optB88-vdW and RPBE are single points on those structures. optB88-vdW is close kin to rev-vdW-DF2, so their agreement shows little. RPBE has no dispersion, so it binds large fragments too weakly, to the slab and to each other. A star marks what is adsorbed. Energies are electronic, with no zero-point energy unless they say so. PET-MAD ran with D3 dispersion. The slab is Ru32Si32, with its lowest 32 atoms held, in a cell of 0.97 nm² by 25 Å, with a dipole correction. Its k-mesh is 2×2 shifted for structures and 3×3 for energies, which are extrapolated from a Gaussian smearing of 0.2 eV. Each energy had a search for lower electronic states. rev-vdW-DF2's also tested for a magnet, and the other methods have spin only where it found one. In a bond or a structure the slab's atoms are marked (s) and the layer's (l), and z is from the slab's highest atom under the layer alone. Atoms count as bonded within 1.22 times the sum of their covalent radii plus 0.1 Å, and hollows of different stacking aren't told apart. Wavenumbers are with the slab held still, so by the reduced mass the stretch of a bond to one of its atoms is too low, by up to about half where that atom is much the lighter. The layer is held still too, so the stretch of a heavy atom's bond to one of its light atoms can be several times too low. The layer's copies are spectators, and whatever the equation names is added to them. Every structure has that same count, which stay whole on the slab but are arranged anew, and its energy is taken against the layer alone, as its own search arranged it, which needn't be the lowest way. What is added can squeeze the spectators into the rest of a small cell, which can cost more than on a wide face at this coverage. Only a metal atom that is added, bare or in a complex, may bond to spectators, and not if one of its ligands is their like. Any other bond to one counts as another species, and so as another step. Whether such a layer would form, or last at a process's temperature, isn't tested here. Each reactant and product is at its lowest found, in a cell of its own with the whole layer. But RuCl2(CO)3* was sought by landing the free molecule, so a lower form may lie behind a barrier. A path may pass through such a form, and the values still count from the given one.", "the_layer_alone_in_rev-vdW-DF2": {"copies_by_their_bonds": {"H to 1 Ru": 10}}, "search": "The learned potential PET-MAD began 18 scans and 40 guesses with the bonds half made, tried tops in 64 further arrangements of the spectators, and refined the lowest. DFT tried 2 of its lowest paths, and a lower one may exist. Moves between sites, of the spectators too, are taken to be faster than the step.", "known_errors": ["Against 15 barriers of small molecules on Ru, Rh, Ir and NiAl, derived from measurements (three are those of functionals that match molecular beams, one of them RPBE), the mean absolute error was 0.41 eV (46% of the mean size) in rev-vdW-DF2, 0.50 (55%) in r²SCAN+rVV10, 0.35 (39%) in optB88-vdW and 0.16 (18%) in RPBE. On average rev-vdW-DF2 put the 7 from the gas 0.56 eV (77%) too low, the 5 splittings on the surface 0.29 eV (31%) too low and the 3 recombinations 0.28 eV (22%) too high. In rev-vdW-DF2, 29 differences between them of over 0.2 eV (0.87 on average) were 58% off, and 86% had the right sign. So rev-vdW-DF2 missed our pass mark (0.2 eV and 25%, with differences under 50% off and 85% right in sign). RPBE met it. Trends between faces are barely tested. No measured case had a halogen, a precursor or a large ligand, or was on Mo or a silicide.", "In all 26 whole reactions that were checked against tabulated enthalpies (of metal halides, carbonyls and RuO₄), all four methods put the way from the gaseous precursor to the film too far uphill, by a mean 1.6 to 1.9 eV a molecule (47% to 57% of the mean size). Their spread doesn't show this error, and how it's shared among the steps is unknown.", "That check is of clean faces. Among spectators only two values were checked, water's binding among O on Ru and CO's barrier to burning among O on Rh (with 0.44 of a layer, against the measured 0.5), and the mean absolute error was 0.18 eV (20% of the mean size) in rev-vdW-DF2, 0.33 (37%) in r²SCAN+rVV10, 0.18 (21%) in optB88-vdW and 0.27 (30%) in RPBE. These are too few for a pass.", "A lower arrangement may exist. A fragment that is no step's reactant has seldom had such a start.", "Of 161 random states and tops on covered faces, a search twice as long from another seed found one lower by over 0.1 eV for 29 (18%), by 1.12 eV at most, and only a higher one for 25. It found one for 1 of the 2 that had none.", "In 14 random cases with no spin in the narrower cells, VASP's r²SCAN+rVV10 gave the saddles' heights over their two ends within 0.008 eV of this program's on average (1.0% of their mean size), and 0.04 eV at worst."], "outcome": "The top is a saddle that was converged on DFT's forces, with a negative curvature along its mode. DFT relaxations from its two sides gave the structures before and after it. Those could stop at 0.05 eV/Å, so either may be a shelf and no true minimum.", "top_above_the_reactants_eV": {"covered": {"rev-vdW-DF2": 0.43, "r²SCAN+rVV10": 0.46, "optB88-vdW": 0.36, "RPBE": 0.21, "range": "0.25 eV, 68% of their mean size (0.10 eV without RPBE)"}, "clean": {"rev-vdW-DF2": 0.51, "r²SCAN+rVV10": 0.48, "optB88-vdW": 0.44, "RPBE": 0.35}}, "top_above_the_free_molecule_eV": {"covered": {"rev-vdW-DF2": -1.78, "r²SCAN+rVV10": -2.19, "optB88-vdW": -1.56, "RPBE": 0.08, "range": "2.27 eV, 162% of their mean size (0.63 eV without RPBE)", "signs": "differ, but only by RPBE's"}, "clean": {"rev-vdW-DF2": -2.65, "r²SCAN+rVV10": -2.89, "optB88-vdW": -2.65, "RPBE": -0.83}}, "rise_of_the_top_from_the_clean_face_eV": {"rev-vdW-DF2": 0.87, "r²SCAN+rVV10": 0.7, "optB88-vdW": 1.09, "RPBE": 0.91, "range": "0.39 eV, 44% of their mean size (0.39 eV without RPBE)", "signs": "agree"}, "entrance": "PET-MAD pressed the molecule through the layer onto the slab and lifted it off in several ways, and DFT relaxed only the highest point of the lowest one or two, with the height of its centre held and springs that keep its bonds from stretching far, which can raise it. A point whose layer then moved by over 0.8 Å is passed over, so the easiest way in may be lower. It lay 3.8 Å from the slab, and at 0.06 eV against the free molecule in rev-vdW-DF2. So no clear barrier over the gas was seen, but the potential may hide one further in. The layer moved by up to 0.7 Å in that relaxation, so a point further in may lie higher.", "rates": {"about": "By transition-state theory, at kT/h over the highest in free energy of the top and the two sides, with no tunnelling, diffusion or count of equivalent paths. Where two fragments meet, a constant is per site, and is to be multiplied by both coverages. The adsorbate's atoms vibrate harmonically on a rigid slab, with imaginary modes and those under 50 cm⁻¹ raised to that, which understates the entropy of what is loosely bound. They leave out the layer's own vibrations and the entropy of its arrangements. The products apart have no energy here, so no rise to them is counted.", "°C": [200, 300, 400], "forward": {"rev-vdW-DF2_zero_point_change_to_the_top_eV": 0.01, "rev-vdW-DF2_prefactor_over_the_top_at_300_°C_per_s": "3.3e+12", "log10_rate_constant_per_s": {"rev-vdW-DF2": [7.8, 8.6, 9.2], "r²SCAN+rVV10": [7.6, 8.5, 9.1], "optB88-vdW": [8.6, 9.3, 9.8], "RPBE": [10.2, 10.6, 10.9], "range": [2.6, 2.1, 1.8], "range_without_RPBE": [1.0, 0.8, 0.7]}}, "from_the_gas": {"about": "Of an ideal gas that is trapped at every collision, and then either leaves or takes this step, on 15 sites a nm². It assumes a free way to where the path begins, which may be a ready hole in the layer, so the real chance may be orders of magnitude lower.", "collisions_per_site_and_s_at_10_Pa": [5000.0, 4600.0, 4200.0], "log10_chance_per_collision_if_the_way_in_is_free": {"rev-vdW-DF2": [0.0, 0.0, 0.0], "r²SCAN+rVV10": [0.0, 0.0, 0.0], "optB88-vdW": [0.0, 0.0, 0.0], "RPBE": [-8.1, -7.8, -7.6], "range": [8.1, 7.8, 7.6], "range_without_RPBE": [0.0, 0.0, 0.0]}}}, "in_rev-vdW-DF2": {"apart": {"RuCl2(CO)3*": "Ru to 2 Ru and 1 Si; C to 1 Ru (×2); Cl to 1 Ru (×2)"}, "along_the_path": {"before": {"eV_against_the_top_on_the_structures_mesh": -0.29, "parting_Ru1–C2_Å": 2.15, "bonded": "Ru to 2 Ru and 1 Si; C to 1 Ru (×2); Cl to 1 Ru"}, "top": {"eV_against_the_top_on_the_structures_mesh": 0.0, "parting_Ru1–C2_Å": 2.84, "bonded": "Ru to 1 Ru and 1 Si; C to 1 Ru (×2); Cl to 1 Ru"}, "after": {"eV_against_the_top_on_the_structures_mesh": -0.06, "parting_Ru1–C2_Å": 3.23, "bonded": "Ru to 1 Ru and 2 Si; C to 1 Ru (×2); Cl to 1 Ru"}}, "at_the_top": {"bonds_to_the_slab_Å": {"Ru1–Si(s)": [2.38], "Ru1–Ru(s)": [2.83], "C2–Ru(s)": [1.92], "C6–Ru(s)": [2.17], "Cl9–Ru(s)": [2.49]}, "own_bonds_Å": {"C2–O3": 1.16, "Ru1–C4": 1.85, "C4–O5": 1.15, "Ru1–C6": 1.97, "C6–O7": 1.18, "Ru1–Cl8": 2.36, "Ru1–Cl9": 2.57}, "bader_charge_e": -0.93, "bader_charges_e": {"Ru1": 0.58, "C2": 0.85, "O3": -1.08, "C4": 0.98, "O5": -1.09, "C6": 0.77, "O7": -1.09, "Cl8": -0.41, "Cl9": -0.44}, "work_function_eV": {"the_layer_alone": 5.34, "with_it": 6.23}, "wavenumbers_cm-1": "15i 56 64 74 83 91 99 104 121 153 177 193 231 235 326 363 394 427 440 449 462 491 525 550 1803 1959 1998", "to_the_nearest_spectators_Å": ["Cl9–H(l) 2.54", "O7–H(l) 2.66", "O5–H(l) 2.75"], "structure_Å": "Ru1 0.00 0.00 2.09; C2 -0.29 2.82 1.91; O3 -0.44 3.37 2.91; C4 -0.10 -1.67 2.88; O5 -0.21 -2.68 3.42; C6 -1.96 0.13 2.06; O7 -2.90 0.21 2.78; Cl8 0.10 0.75 4.33; Cl9 2.52 0.45 2.22; Si(s) 0.80 -0.07 -0.15; Ru(s) -1.79 0.06 -0.10; Ru(s) -0.07 2.42 0.04; Ru(s) 3.41 -0.08 -0.04; H(l) 4.50 -0.65 1.06; H(l) -4.42 1.79 1.28; H(l) -0.81 -4.35 1.31"}}, "run_times": ["a search for a fragment's layers with the learned potential PET-MAD (87 atoms): 1,477 s on 16 vCPUs (AMD EPYC).", "anneals by molecular dynamics, and relaxations with a learned potential, and not DFT (74 atoms): 25 s on one shared H100.", "relaxations with a learned potential, and not DFT (74 atoms): 1 s on one shared H100.", "rev-vdW-DF2 relaxation of a slab in our DFT code, 4 runs (74 atoms): 36 to 71 s each on 16 vCPUs (AMD EPYC).", "rev-vdW-DF2 single point on a slab in our DFT code, with a search for lower electronic states, 4 runs (74 to 83 atoms): 38 to 314 s each on 16 vCPUs (AMD EPYC, Intel Xeon).", "a search for a fragment's poses with the learned potential PET-MAD (73 atoms): 981 s on 16 vCPUs (AMD EPYC).", "a search for a step's saddles with the learned potential PET-MAD, 2 runs (73 to 83 atoms): 1,391 to 3,095 s each on 16 vCPUs (AMD EPYC, Intel Xeon).", "a search for a fragment's poses among spectators with the learned potential PET-MAD (83 atoms): 593 s on 16 vCPUs (AMD EPYC).", "rev-vdW-DF2 search for a saddle and its ends in our DFT code, with the learned potential PET-MAD choosing the steps (83 atoms): 1,683 s on 16 vCPUs (Intel Xeon).", "r²SCAN+rVV10 single point on a slab in our DFT code, with a search for lower electronic states, 2 runs (74 to 83 atoms): 115 to 298 s each on 16 vCPUs (Intel Xeon).", "optB88-vdW single point on a slab in our DFT code, with a search for lower electronic states, 2 runs (74 to 83 atoms): 35 to 36 s each on 16 vCPUs (AMD EPYC).", "RPBE single point on a slab in our DFT code, with a search for lower electronic states, 2 runs (74 to 83 atoms): 38 to 53 s each on 16 vCPUs (Intel Xeon).", "rev-vdW-DF2 force constants of an adsorbate by finite differences in our DFT code, 2 runs (83 atoms): 674 to 854 s each on 16 vCPUs (Intel Xeon)."]}